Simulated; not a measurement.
{"formula": "PdTe2", "space_group": "Cmce", "property": "plasma frequency and Fermi velocity", "method": {"name": "r²SCAN+rVV10", "program": "The DFT code and BoltzTraP2 26.3.1", "known_error": "In our tests on 28 metals, its plasma frequencies missed the measured ones by 13% in the median and were mostly too high, most of all in the magnets Fe and FeSn, at 1.7 and 2.6 times the measured."}, "notes": ["BoltzTraP2 interpolated the bands from 623 irreducible k-points. The sums over the Fermi surface are at 300 K, without spin–orbit coupling. The plasma frequency is Drude's, unscreened. All electrons are taken to have one mean free path λ, which isn't calculated. Correlations that make electrons heavier are left out."], "structure": {"cell": {"a": 4.021, "b": 6.96, "c": 11.028}, "sites": [["Pd", "4a", 0, 0, 0], ["Te", "8f", 0, 0.1714, 0.3744]], "relaxed_in": "r²SCAN+rVV10", "starting_structure": "a calculated one from the Alexandria database"}, "values": {"plasma_frequency_eV": 4.22, "rms_fermi_velocity_1e5_m_per_s": 6.24, "resistivity_times_mean_free_path_1e-16_ohm_m2": 18.4, "lowest_plasma_frequency_eV": 3.31, "highest_plasma_frequency_eV": 4.83, "resistivity_times_mean_free_path_along_best_axis_1e-16_ohm_m2": 14.7, "resistivity_times_mean_free_path_along_worst_axis_1e-16_ohm_m2": 27.2}, "measured": ["Measured on PdTe2 (P-3m1): plasma energy 4.5 eV (in the basal plane, 10 K, infrared reflectivity).", "Measured on Te2Pd (P-3m1): plasma energy 4.5 eV (roughly, in the basal plane, at a low temperature, from the optical conductivity's spectral weight, on a single crystal)."], "ground_state": {"method": "r²SCAN+rVV10", "program": "dft", "energy_above_hull_meV_per_atom": 37, "magnetic_order": "none"}, "notes_on_the_results": {"notes": ["The plasma frequency is 4.83 eV along a, 4.36 along c and 3.31 along b, with a root mean square of 4.22. On their own k-mesh, these sums have 0.45 states per eV and atom at the Fermi level.", "The resistivity times λ is 14.7 × 10⁻¹⁶ Ω m² along a, 17.1 along c and 27.2 along b, with a harmonic mean of 18.4.", "The remaining notes are on the crystal's structure and ground state.", "The crystal lies 37 meV per atom above another structure of this formula, a measured one (COD 2004955) in space group P-3m1."]}, "run_times": {"this_property": ["r²SCAN+rVV10 single point with band energies, 5 runs (6 atoms, 300 k-points): from 9 s (bands at 111 k-points) to 10 s (bands at 320 k-points) on 16 vCPUs (AMD EPYC), summing to 49 s.", "BoltzTraP2, band interpolation and Boltzmann transport, 3 runs (6 atoms, 6 bands): from 9 s (260 irreducible k-points) to 10 s (623 irreducible k-points) on 4 vCPUs (AMD EPYC), summing to 29 s.", "Together these used 15 vCPU-minutes."]}}